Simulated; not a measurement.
{"formula": "Ag3Sn", "space_group": "Imm2", "property": "electron–phonon coupling and superconductivity", "method": {"name": "Harmonic phonons and their coupling to the electrons by linear response in r²SCAN, without spin–orbit coupling, and then the isotropic Eliashberg equations, with an assumed μ* of 0.13, the conventional value (arXiv:cond-mat/9604124), which we take at the phonons' root mean square energy", "program": "dft", "known_error": "In our tests on 39 superconductors it gave 0.3 to 5.5 times the measured transition temperature, and typically 1.3 times, on 20 its λ was typically 1.5 times the value inferred from experiment, and a few metals that hardly superconduct, or don't, got transitions of up to 12 K."}, "notes": ["The mesh of phonons stands for a supercell 11 Å wide. The electrons' smearing of 0.4 eV, with which the phonons were calculated, can hide a weak charge-density wave. For the sums over the Fermi surface, the phonons and their coupling were interpolated onto a much denser mesh.", "A transition temperature of zero means that none was found down to 0.1 K.", "Our own script gets the gap at 0 K, which is Δ and not 2Δ, from the isotropic transition by Mitrović's fit, the coherence length from that gap, and the penetration depth from λ and the plasma energy, as means over directions for a crystal without defects.", "The remaining notes are on the crystal's structure and ground state.", "r²SCAN puts grey tin, the reference for Sn, about 0.1 eV per atom too far below white tin, the metal (against the real difference in Mehl et al., arXiv:2010.07168). So a metal's formation energy can be about 0.1 eV too high for each Sn atom, as our fit to measured intermetallics also finds, with a wide scatter. That changes its energy above the hull only where elemental Sn is a competing phase."], "caution": "Some of these results are doubtful; see the notes after them.", "values": {"electron_phonon_coupling_lambda": 0.4, "lambda_by_the_element_that_moves": {"Ag": 0.3, "Sn": 0.1}, "three_lowest_branches_share_of_lambda_percent": 42, "most_strongly_coupled_share_of_the_zone_that_gives_half_of_lambda_percent": 42, "superconducting_temperature_K": 0.15, "superconducting_temperature_at_other_mu_star_K": {"0.10": 0.35, "0.16": 0}, "superconducting_temperature_anisotropic_K": 0.16, "superconducting_temperature_by_mcmillans_formula_K": 0.17, "superconducting_temperature_by_allen_and_dynes_formula_K": 0.18, "superconducting_gap_meV": 0.022, "london_penetration_depth_nm": 32, "coherence_length_nm": 8000, "sommerfeld_coefficient_with_phonon_enhancement_mJ_per_K2_per_mol_of_formula_units": 3.6, "states_of_both_spins_at_fermi_level_per_eV_per_atom": 0.27, "plasma_energy_eV": 7.2, "root_mean_square_fermi_speed_1e6_m_per_s": 1.18, "coupling_weighted_logarithmic_mean_phonon_energy_meV": 8.4, "coupling_weighted_root_mean_square_phonon_energy_meV": 10, "lambda_times_mean_square_phonon_energy_meV2": 43, "phonon_energy_below_which_half_of_lambda_lies_meV": 8.4, "highest_phonon_energy_meV": 20}, "measured": ["Measured on Ag3Sn (Pmmn): superconducting temperature 1.36 K."], "structure": {"cell": {"a": 3.149, "b": 9.442, "c": 5.113}, "sites": [["Ag", "2a", 0, 0, 0], ["Ag", "4d", 0, 0.2545, 0.3347], ["Sn", "2b", 0, 0.5, 0.9918]], "relaxed_in": "r²SCAN", "starting_structure": "a calculated one from the Alexandria database"}, "ground_state": {"method": "r²SCAN", "program": "dft", "energy_above_hull_meV_per_atom": 61, "magnetic_order": "none"}, "notes_on_the_results": {"notes": ["The anisotropic transition temperature is from equations that let the gap vary over the Fermi surface, and follow the density of states away from the Fermi level. At a quarter of that temperature, the middle 90% of the states at the Fermi level have gaps of 0.018 to 0.028 meV, a spread of 43% of their mean. With a transition under 1 K, that spread is unsure, and isn't among the values.", "With an eighth of the points on the mesh for the Fermi surface, λ comes out within 1%, and the transition within 0.1 K. The full mesh's density of states is within 3% of the converged one. The phonons' own mesh wasn't refined. At q = (0, 0.5, 0.5) and q = (0.5, 0.5, 0) in the reciprocal axes of the cell that is given, where a distortion would double the primitive cell, the phonons are merely interpolated, so an instability there could be missed.", "The remaining notes are on the crystal's structure and ground state.", "Another structure of this formula, one built by analogy in space group Cmcm, lies 43 meV per atom below the crystal.", "Another structure of this formula, a measured one (COD 9011118) in space group Pmmn, lies 41 meV per atom below the crystal."]}, "run_times": {"this_property": ["r²SCAN single point (4 atoms, 128 k-points): 8 s on 4 vCPUs (Intel Xeon).", "r²SCAN relaxation (4 atoms, 480 k-points, 5 steps): 25 s on 4 vCPUs (Intel Xeon).", "r²SCAN relaxation (4 atoms, 3,000 k-points, 4 steps): 12 s on 16 vCPUs (AMD EPYC).", "r²SCAN DFPT electron–phonon coupling with its ground state, Boltzmann resistivity and Eliashberg equations (4 atoms, 432 k-points, 16-point q-mesh, 8,192-point fine k- and q-mesh): 25 min on 60 vCPUs (AMD EPYC).", "Together these used 25 vCPU-hours."]}}